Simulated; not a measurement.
{"formula": "Zr3Ni2Ru", "space_group": "P4/mmm", "property": "plasma frequency and Fermi velocity", "method": {"name": "r²SCAN", "program": "The DFT code and BoltzTraP2 26.3.1", "known_error": "In our tests on 28 metals, its plasma frequencies missed the measured ones by 13% in the median and were mostly too high, most of all in the magnets Fe and FeSn, at 1.7 and 2.6 times the measured."}, "notes": ["BoltzTraP2 interpolated the bands from 1265 irreducible k-points. The sums over the Fermi surface are at 300 K, without spin–orbit coupling. The plasma frequency is Drude's, unscreened. All electrons are taken to have one mean free path λ, which isn't calculated. Correlations that make electrons heavier are left out."], "values": {"plasma_frequency_eV": 4.4, "rms_fermi_velocity_1e5_m_per_s": 4.1, "resistivity_times_mean_free_path_1e-16_ohm_m2": 11.3, "lowest_plasma_frequency_eV": 3.79, "highest_plasma_frequency_eV": 4.67, "resistivity_times_mean_free_path_along_best_axis_1e-16_ohm_m2": 10.1, "resistivity_times_mean_free_path_along_worst_axis_1e-16_ohm_m2": 14.8}, "structure": {"cell": {"a": 3.2, "c": 9.772}, "sites": [["Zr", "1a", 0, 0, 0], ["Zr", "2g", 0, 0, 0.3301], ["Ni", "2h", 0.5, 0.5, 0.1748], ["Ru", "1d", 0.5, 0.5, 0.5]], "relaxed_in": "r²SCAN", "starting_structure": "a calculated one from the Alexandria database"}, "ground_state": {"method": "r²SCAN", "program": "dft", "energy_above_hull_meV_per_atom": 102, "magnetic_order": "none"}, "notes_on_the_results": {"notes": ["The plasma frequency is 4.67 eV in the ab plane and 3.79 along c, with a root mean square of 4.40. On their own k-mesh, these sums have 0.73 states per eV and atom at the Fermi level.", "The resistivity times λ is 10.1 × 10⁻¹⁶ Ω m² in the ab plane and 14.8 along c, with a harmonic mean of 11.3."]}, "run_times": {"this_property": ["r²SCAN single point with band energies, 5 runs (6 atoms, 432 k-points): from 25 s (bands at 84 k-points) to 35 s (bands at 198 k-points) on 4 vCPUs (Intel Xeon), summing to 2.5 min.", "r²SCAN single point with band energies, 2 runs (6 atoms, 432 k-points): 17 s (bands at 484 k-points) and 24 s (bands at 1,265 k-points) on 16 vCPUs (Intel Xeon).", "BoltzTraP2, band interpolation and Boltzmann transport, 4 runs (6 atoms, 5 bands): from 4 s (484 irreducible k-points) to 16 s (1,265 irreducible k-points) on 4 vCPUs (AMD EPYC), summing to 30 s.", "Together these used 23 vCPU-minutes."]}}